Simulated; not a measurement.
{"formula": "Mg3Rh2Pt", "space_group": "P-3m1", "property": "optical response and colour of a metal", "method": {"name": "r²SCAN", "program": "dft", "known_error": "In our tests on 21 metals, its reflectance near 633 nm missed the measured one by 4 percentage points in the median, but by 19 to 28 in copper, TiN and AuAl₂, and in an earlier test by 38 in VN."}, "notes": ["The spectrum is that of independent particles, without local fields or spin–orbit coupling. The free electrons' damping isn't calculated, but taken as 0.1 eV. The transitions between bands are smeared by 0.1 eV, and their lifetimes, which would smooth peaks and dips, are left out.", "A reflectance is a flat surface's at normal incidence, and the colour is that of its mirror reflection in daylight. They and ε are means over polarisations. The film is free-standing and has that mean ε, and the sunlight is AM1.5G. The sphere is far smaller than the wavelength, and a value for a range is a mean over photon energy.", "The lowest plasmon is taken as the first energy at which ε₁ rises through zero with an ε₂ under 2, or under 5 if that zero is sharp. The strongest peak of energy loss can lie far higher. Over 8 eV ε₁ often grazes zero, so the plasmon can be many eV wide, and another zero could have counted. Its energy hasn't been tested against measurement."], "caution": "The crystal's structure or ground state is in some doubt; see the notes after the results.", "structure": {"cell": {"a": 4.384, "c": 10.741}, "sites": [["Mg", "2c", 0, 0, 0.2478], ["Mg", "2d", "1/3", "2/3", 0.0811], ["Mg", "2d", "1/3", "2/3", 0.5832], ["Rh", "1a", 0, 0, 0], ["Rh", "1b", 0, 0, 0.5], ["Rh", "2d", "1/3", "2/3", 0.8324], ["Pt", "2d", "1/3", "2/3", 0.3332]], "relaxed_in": "r²SCAN", "starting_structure": "a guess, made by putting other elements into another crystal's structure, and relaxing or resizing it with learned potentials"}, "values": {"unscreened_plasma_energy_of_free_electrons_eV": 6.13, "least_unscreened_plasma_energy_over_polarisations_eV": 5.86, "polarisation_of_plasmon_and_onset": "none, as they are those of the mean ε", "lowest_plasmon_eV": 15.37, "interband_onset_eV": null, "reflectance_percent": {"450 nm": 56, "550 nm": 62, "633 nm": 64, "650 nm": 64}, "permittivity_at_633_nm": {"ε1": -9.5, "ε2": 17}, "interband_ε2": {"0.5 eV": 35, "0.75 eV": 22, "1 eV": 15, "1.25 eV": 14, "1.5 eV": 20, "2 eV": 16, "3 eV": 8.3, "5 eV": 5.5}, "plasmonic_quality_−ε1/ε2_at_633_nm": 0.56, "colour_CIELAB": {"L*": 83, "a*": -1, "b*": 6, "C*": 6}, "sunlight_absorbed_by_an_opaque_piece_percent": 33, "daylight_through_a_10_nm_film_percent": 29, "width_of_hyperbolic_range_eV": 0.0, "absorption_of_a_small_sphere_in_water_um2_per_um3": {"400 to 700 nm": 23, "700 to 1350 nm": 5.7}, "mean_interband_ε2_from_800_to_2500_nm": 19}, "ground_state": {"method": "r²SCAN", "program": "dft", "energy_above_hull_meV_per_atom": 0, "magnetic_order": "none"}, "notes_on_the_results": {"notes": ["The free electrons' plasma energy is 6.13 eV (6.3 across c and 5.9 along c). The mean ε₁ first rises through zero at 7.02 eV, but with an ε₂ of 2.2 that is too damped to count as a plasmon. With such a loss a zero counts only if its width is under a fifth of its energy, and this one's width is 2.63 eV. The lowest zero that is sharp, or has little loss, is the plasmon at 15.37 eV.", "Up to 8 eV, the mean ε₂ of the transitions between bands has a local peak of 20 at 1.6 eV. It is already over 1 at 0.3 eV, the lowest energy that is looked at, so no onset is given. A clear window, in which it stays under 1 just above the plasmon, is looked for only where the plasmon lies under 5 eV.", "The absorption of a small sphere of it in water has no strong, clear peak between 0.5 and 5 eV, but rises to 79 μm² per μm³ by 5 eV. The sphere's plasmon needs ε₁ near −3.5 and a small ε₂.", "The remaining notes are on the crystal's structure and ground state.", "Learned potentials relaxed some other structures of this formula and put them higher, and DFT didn't calculate them, so one may still be lower."]}, "run_times": {"this_property": ["r²SCAN single point with independent-particle optics (12 atoms, 400 k-points, 169 bands, k·p interpolation between the k-points): 2.6 min on 4 vCPUs (Intel Xeon)."]}}